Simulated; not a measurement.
{"formula": "Y2Zn2Se", "space_group": "R-3m", "property": "orbital make-up of the electronic states", "method": {"name": "r²SCAN, with Löwdin's projections of the states", "program": "our DFT code", "known_error": "In our tests on 61 crystals, our DFT code and VASP agreed within 0.05 eV on a centre and 1 point on a share nine times in ten, but another choice of orbitals often changes a share by 10 to 60% of itself, and typically moves a centre by 0.1 eV, or by 0.3 for an early metal's d and 0.7 for a metal's p."}, "notes": ["Our DFT code projects the states on free atoms' orbitals, made orthogonal by Löwdin's method, and our own script averages over energy, so counts and shares are approximate.", "A shell's centre is the mean energy of the middle 80% of its filled states, over all its element's atoms, and its marks are the means around their 10% and 90% points. Its count includes its share of the bonds, so a formally empty shell has one too.", "In our tests against measurement (in arXiv:1505.05245 and arXiv:2007.11150), r²SCAN put the d states of Zn and Cd 1.6 to 3.2 eV too high.", "Energies are from the Fermi level, and states are counted down to −17 eV. A shell may have gaps between its marks, so its centre is a mean and needn't be a level. Weight in a distant band can pull a mark far out, and the centre too.", "Densities of states are of both spins, and are converged to about 5%, except beside narrow peaks and in dips. Those at the Fermi level are averaged over about 0.1 eV, so beside a steep edge they take in its tail.", "The rest of the states lies in shells that aren't named, such as most elements' outer s, or in no orbital, as between the atoms. Most metals' empty p shells aren't projected on, so their neighbours' counts and shares take in part of that weight.", "The d shell of Y is wide enough to take in part of the neighbours' states, so its weight in the filled states and at the Fermi level can be too high.", "These states are calculated without spin–orbit coupling, which would split Se 4p."], "structure": {"cell": {"a": 4.104, "c": 22.748}, "sites": [["Y", "6c", 0, 0, 0.4099], ["Zn", "6c", 0, 0, 0.1716], ["Se", "3a", 0, 0, 0]], "relaxed_in": "r²SCAN", "starting_structure": "a calculated one from the Alexandria database"}, "values": {"filled_shells": {"Y 4d": {"electrons_per_atom": 2.3, "centre_eV": -2.3, "lower_mark_eV": null, "upper_mark_eV": -0.2}, "Zn 3d": {"electrons_per_atom": 9.9, "centre_eV": -7.22, "lower_mark_eV": -7.8, "upper_mark_eV": -6.7}, "Se 4p": {"electrons_per_atom": 4.7, "centre_eV": -4.47, "lower_mark_eV": -5.4, "upper_mark_eV": -3.5}}, "states_at_the_fermi_level_per_eV_per_atom": 0.76, "mean_states_per_eV_per_atom_in_ranges_from_the_fermi_level": {"−1.5 to 0 eV": 0.53, "−0.3 to 0 eV": 0.73, "0 to 0.3 eV": 0.62, "0 to 1.5 eV": 0.4}, "shares_at_the_fermi_level_percent": {"Y 4d": 73, "Se 4p": 2, "Zn 3d": 1, "the rest": 24}, "states_at_the_fermi_level_per_eV_per_atom_of_its_element": {"Y 4d": 1.38, "Zn 3d": 0.017, "Se 4p": 0.081}}, "ground_state": {"method": "r²SCAN", "program": "our DFT code", "energy_above_hull_meV_per_atom": 16, "magnetic_order": "none"}, "notes_on_the_results": {"notes": ["Part of Y 4d lies far down, among the s bands, which pull its lower mark down to −7.0 eV, so that isn't given as a value.", "Within 1.5 eV of the Fermi level the density of states, per eV and atom and averaged over about 0.1 eV, is highest (0.78) at −0.05 eV. It stays above half of that from −1.13 to +0.47 eV. Within 1.5 eV of the Fermi level it is lowest (0.23) at the lower end of that range."]}, "run_times": {"this_property": ["Our DFT code, r²SCAN single point with density of states (5 atoms, 10×10×10 k-mesh, 19×19×19 k-mesh for the density of states): 21 s on 16 vCPUs (AMD EPYC)."]}}